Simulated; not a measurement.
{"series": "Ag in place of Co at the interfaces of CoSi2 (fluorite)", "what_changes": "the other material or the faces that meet", "about": "These values are gathered from the members' own records, and the series may have further members that aren't given here. A pair of members is compared in the methods that have both. The methods disagree on it if two put it in opposite orders, each by more than any stated margin, and it's otherwise too close to tell if one is within that margin. Signs are counted likewise. A percentage is null where the mean size is within the margin. Agreement between methods doesn't show that they're right.", "quantities": [{"quantity": "segregation energy, in eV: the guest's lowest form at the interface less its lowest in the bulk, so negative where it's bound", "methods_and_checks": ["r²SCAN relaxations, from a learned potential's search, with the other methods as single points on those structures, scaled to their own lattices. They're at 0 K, with one guest in a small periodic cell. A guest is kept to its named sort of site, in the bulk too, though it may prefer another. In our tests on 6 cases at interfaces, twice the area moved the lowest segregation energy by 0.04 eV on average (8% of the mean size, and at most 0.11 eV), and the change in the work of separation by 0.07 eV on average (8% of the mean size, and at most 0.18 eV). Harder searches on other potentials found a form over 0.05 eV lower, in the bulk or at the interface, in none of 20 random cases, and on the faces in 4 of 20. None of those tests had a compound wire or SiO2. Too few measurements could be compared to pass or fail our segregation energies at interfaces. Against the only one, a loosely measured enthalpy at Al's interface with Al₂O₃, r²SCAN bound the guest too weakly, by 57% of the measured size."], "members": [{"member": "coincidence interface of Si-terminated CoSi2(111) with β-Si3N4(0001)", "note": "This cell is only 7.5 Å wide, so its energies depend on the coverage. ", "r²SCAN": -0.95, "PBEsol": -0.87, "RPBE": -0.9}, {"member": "coincidence interface of Si-terminated CoSi2(111) with Ta-terminated WC-type TaN(0001)", "r²SCAN": -0.59, "PBEsol": -0.67, "RPBE": -0.67}], "agreement": {"margin": 0.05, "all methods": {"on_each_member's_sign": {"agree": 2, "disagree": 0}, "on_each_pair's_order": {"agree": 1, "disagree": 0}}, "PBEsol against r²SCAN": {"on_each_member's_sign": {"agree": 2, "disagree": 0}, "on_each_pair's_order": {"agree": 1, "disagree": 0}, "mean_difference": 0.0, "mean_absolute_difference_as_percent_of_the_mean_size": 10.4, "mean_absolute_difference_in_changes_between_members_as_percent_of_their_mean_size": 44.4}, "RPBE against r²SCAN": {"on_each_member's_sign": {"agree": 2, "disagree": 0}, "on_each_pair's_order": {"agree": 1, "disagree": 0}, "mean_difference": -0.015, "mean_absolute_difference_as_percent_of_the_mean_size": 8.4, "mean_absolute_difference_in_changes_between_members_as_percent_of_their_mean_size": 36.1}}}, {"quantity": "change in the ideal work of separation, in eV for each guest, when the interface is parted into two free faces, with the guest on the face of the wire", "methods_and_checks": ["r²SCAN relaxations, from a learned potential's search, with the other methods as single points on those structures, scaled to their own lattices. They're at 0 K, with one guest in a small periodic cell. A guest is kept to its named sort of site, in the bulk too, though it may prefer another. In our tests on 6 cases at interfaces, twice the area moved the lowest segregation energy by 0.04 eV on average (8% of the mean size, and at most 0.11 eV), and the change in the work of separation by 0.07 eV on average (8% of the mean size, and at most 0.18 eV). Harder searches on other potentials found a form over 0.05 eV lower, in the bulk or at the interface, in none of 20 random cases, and on the faces in 4 of 20. None of those tests had a compound wire or SiO2. This sort missed its lab check, of the sign of a guest's effect on adhesion. With the guest in the lowest form that counted on either face, r²SCAN (in some cases r²SCAN+rVV10) had the right sign in 12 of 13 cases where it lowers a measured adhesion, and in 6 of 11 where it raises one (3 of 11 before we found values on oxides' faces unsound, and stopped counting them). With the guest kept on the wire's face those were 9 of 13 and 9 of 11. Most of the measurements are loose, and a bare face can be far more reactive than a real one."], "members": [{"member": "coincidence interface of Si-terminated CoSi2(111) with β-Si3N4(0001)", "note": "This cell is only 7.5 Å wide, so its energies depend on the coverage. So its faces are metastable, and the value of a guest that disturbs them is unsure by up to about 0.8 eV. ", "r²SCAN": -0.49, "PBEsol": -0.52, "RPBE": -0.47}, {"member": "coincidence interface of Si-terminated CoSi2(111) with Ta-terminated WC-type TaN(0001)", "note": "The clean CoSi2 parts more easily within itself, so this isn't where the joint would break, and its own atoms may also gain by staying on the other face.", "r²SCAN": -1.03, "PBEsol": -0.73, "RPBE": -1.04}], "agreement": {"margin": 0.05, "all methods": {"on_each_member's_sign": {"agree": 2, "disagree": 0}, "on_each_pair's_order": {"agree": 1, "disagree": 0}}, "PBEsol against r²SCAN": {"on_each_member's_sign": {"agree": 2, "disagree": 0}, "on_each_pair's_order": {"agree": 1, "disagree": 0}, "mean_difference": 0.135, "mean_absolute_difference_as_percent_of_the_mean_size": 21.7, "mean_absolute_difference_in_changes_between_members_as_percent_of_their_mean_size": 61.1}, "RPBE against r²SCAN": {"on_each_member's_sign": {"agree": 2, "disagree": 0}, "on_each_pair's_order": {"agree": 1, "disagree": 0}, "mean_difference": 0.005, "mean_absolute_difference_as_percent_of_the_mean_size": 2.0, "mean_absolute_difference_in_changes_between_members_as_percent_of_their_mean_size": 5.6}}}]}